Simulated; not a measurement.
{"film": "Pt", "face": "Pt(111)", "precursor": "Pt(CH3)2(CO)2", "co_reactants": ["H2O"], "about": "A calculated cycle of thermal atomic layer deposition (ALD), in growth on one face of the film itself, so it says nothing of nucleation on another material. Its values are calculated, and use a measurement only where they say so. The precursor and the process may never have been tried, and volatility wasn't calculated. * marks an adsorbed species, (g) a gas and (s) a solid. Formulas show which atoms are joined, and no multiple bonds.", "caveat": "In rev-vdW-DF2's tests of this slab with Cl, CO and an adatom, a finer k-mesh than the energies' moved an energy of adsorption by up to 0.02 eV (1.5%), a wider cell (where the site was the same) by 0.03 eV (1.7%), and more held layers by 0.04 eV (2.7%), where the percentages are of those energies' mean size.", "series": ["Thermal ALD on Pt(111) with H2O, in which the metal's precursor changes", "Thermal ALD on Pt(111) from Pt(CH3)2(CO)2, in which the co-reactant changes", "Thermal ALD from Pt(CH3)2(CO)2 and H2O, in which the film or its face changes"], "conditions": "Pt(CH3)2(CO)2 at 10 Pa for 2 s, then H2O at 100 Pa for 10 s, each followed by 5 s in vacuum.", "method": {"slab": "The slab was cut from the crystal at rev-vdW-DF2's lattice (a = 3.954 Å), and is 6.8 Å thick, with its lowest 50% of atoms held.", "dft": "Plane-wave PAW DFT in our DFT code. Each adsorbed fragment and each step was calculated alone on a slab about 11 to 14 Å wide. Learned potentials proposed poses and paths, and rev-vdW-DF2 gave the structures and the adsorbates' harmonic vibrations. r²SCAN+rVV10, optB88-vdW and RPBE are single points on those. optB88-vdW is close kin to rev-vdW-DF2, so their agreement shows little. RPBE has no dispersion, and can leave a molecule unbound on those structures, which acts as a false barrier to its landing, so its kinetics means little for bulky precursors.", "network": "The steps were listed by rule: the loss of each ligand, the scissions of small fragments, chosen transfers of H and of ligands, and the ways to volatile products. A step outside that list may be faster. A metal complex or silane that any of our cycles doses is taken only in the pose in which it lands, even where a step makes it on the face. Some have a form that is lower by 0.2 to about 2 eV, so such a step can be far too slow. No step here joins C* to C2*, which can matter. ", "rates": "Harmonic transition-state theory, on the adsorbates' own modes less a saddle's lowest, with those under 50 cm⁻¹ raised to that, and ideal gases with their full entropy. There's no tunnelling, and equivalent paths count once. Diffusion and a molecule's landing in its adsorbed state are assumed to have no barrier. An atom joins or leaves a solid, with no barrier, as a bare adatom. On a flat face a lone one usually lies well above the solid, so the last ligand may leave more easily at a real step or island. A metal atom can also do so with one of the face's O, as at a kink, and in a further run with one halogen. Either can give etching, which may or may not be real. Where DFT's layers of a compound film's own elements, or of Al or Zn, gather into islands, atoms also pass straight between those and the solids, which can speed etching as well as growth, though a step's values are a lone adatom's. Other atoms first have to leave theirs.", "simulation": "Our own mean-field rate equations, with 15 sites a nm² and nothing fitted to measurements, ran from the clean face for up to 100 cycles. Residues can go on building up for thousands, so even a growth that isn't marked as still changing may later fall, or stop. By-products never return, one with a metal, Si or B but no C or H leaves no faster than its vapour pressure in that functional allows (where it isn't also a reactant, and the calculated solids and 100 Pa of O2 can make it up; RPBE's is often many powers of ten above the others', and can give false etching), and the face keeps its structure. In a cycle, residues stay on top and block the face, and a solid that their chemical potentials favour is only noted. The precursor was also run by itself, on the steps that all its cycles on this face share, and once more with its metal's carbides, nitrides, oxides and phosphides free to grow and one atomic layer of the film within reach. Any carbon of its own can also become graphite, with no barrier, in a third such run, and in no other. In those three its own O, and its N except on a nitride, are crowded as its other fragments are. No other solid has a surface of its own, so the model can miss the growth of an oxide that ends a real window. The cycles ended sooner only where they repeated exactly, or were very slow to integrate. Any others are marked as still changing if their deposit varied by over 5% plus 0.005 atoms a nm² in the last 30, unless they swing. A swing's mean can depend on the time steps. Bare foreign adatoms that are under 1e-20 a site name no solid, unless the face also holds islands of them, or bare carbon chains.", "crowding": "A fragment's binding weakens as in DFT's layers of it, or of one with the same two or more atoms other than H, and steeply beyond the densest, which a small cell can make too sharp for a large ligand. Any other, and NH3, is raised by the layer's spreading pressure times its van der Waals footprint, and if it's volatile by at most its binding. Any attraction in DFT's layers is left out, unless single atoms gather into islands. A gas with a calculated vapour pressure counts as volatile above 1e-4 Pa, a sharp switch that can itself start or stop the growth. Only this cycle's own layers lend their curves, so another cycle on this face may crowd the same fragment differently. A molecule that may lie on top of the layer takes almost no room, so one that evaporates slowly can pile up past a layer. A metal complex's saddle is raised as its reactants are, and any other by the mean of its two sides. There are no hydrogen bonds between unlike species, so NH3 and H2O are hindered too much. In 5678 of our rev-vdW-DF2 calculations of a fragment or a saddle in a layer of another, made after this rule was chosen, the mean rise was 0.52 eV, and 0.80 eV by this rule, whose mean error was 0.50 eV (77% of the rises' mean size). 40% of those layers were of O, CO, Cl or F, and 75% on pure metals. A full layer can jam, since a step's products need their whole size in it, which can give a false lack of growth. Growth can be very sensitive to those sizes: making one residue 7% smaller cut one cycle's a hundredfold, and giving fragments that differ only in H their own sizes, in place of one, moved some onsets by over 200 K, in several functionals alike. The model also assumes that H crowds only H, that bare metal atoms crowd only each other, that a co-reactant's own O, N, halogen, Si, B, Al or Zn species crowd only each other (but for O beside a halide or oxide precursor), and that all the rest crowd each other. In DFT's layers those groups do crowd each other. The assumption stands in for a real layer's defects and for reactions on top of it, so the groups' amounts can add up to more than a real face holds. One further run has a single group."}, "checks_against_measurements": ["This model missed our pass mark against published processes (70% of each outcome right, and temperatures within 50 K, better than guessing their median and 75% in order). So did an earlier version, whose cases guided its changes. It ran at its own doses, on flat faces, and is fitted to no case, but wasn't built blind to any. Growth counted, self-limited or not, at any temperature that the paper tried, unless one foreign solid stayed favoured. The figures are rev-vdW-DF2's. Its new cases are too few for a pass. Of 6 processes that grew the metal, it grew it in 3, but all of those are just old cases with one more dose. In 6 that grew an oxide or a nitride, it grew no metal, but nothing else either. For 7 precursors, its temperatures of decomposition were a mean 219 K from the published ones (42% of the absolute temperature; +162 K with its sign), or 120 K (23%; +40 K) if their carbon can become graphite, against 85 K for guessing their median. Many of the published ones are only upper bounds, and one is disputed. On the old cases, which are no test of the changes, it grew the metal in 19 of the 24 that did (RPBE in 4, and rev-vdW-DF2 in 2 if every adsorbate crowds every other), and wrongly in 3 of the 11 that didn't. It was off by 78 K (16%; +58 K) in 18 lowest reported temperatures of growth, against 47 K for guessing, and by 267 K (50%; +255 K) in 8 of decomposition, or 126 K (24%; +37 K) with graphite, against 86 K. Temperatures outside 50 to 650 °C count as those ends, and without graphite 9 of the 15 precursors didn't decompose below 650 °C. Most of the processes that grew the metal burn the ligands of Ru, Rh or Ir, and none confirms the model's growth from a chloride, or of a silicide or an aluminide.", "The model also missed our pass mark on published processes for Co, Cu, Ni, Pt, W and four nitrides, with no silicide or aluminide among them. They were listed beforehand, but the model was then changed after runs on closely related cycles, and a few weren't calculated. In rev-vdW-DF2 it grew the metal in 13 of 15 that did (7 if every adsorbate crowds every other, and 4 in RPBE), though two of those were only a Cu precursor's own decomposition. The count stayed at 13 until more of nitrogen's steps were added, which made it 14, but that came after these results had been seen, so the gain is no test. It grew the metal in just 2 of 12 more that had been set aside as poorer tests. It grew a conducting nitride in 2 of 10 that did, and only from 450 °C. Of 28 that gave an oxide, another nitride or nothing, it wrongly grew the conductor in 11 (4 with that crowding), and nothing in 14. With O₂ or O₃ as the only co-reactant, all 12 processes of Co, Cu, Ni and W really gave oxides, but it gave the metal in 7. It was off by a mean 122 K (23% of the absolute temperature; +89 K with its sign) in 11 lowest reported temperatures of growth, most of all on the nitrides, against 79 K for guessing their median. In 11 temperatures of decomposition, many only bounds and none on Cu or Ni, it was off by 264 K (51%; +264 K), or 135 K (26%; +84 K) with graphite, against 66 K. Those figures count as 650 °C the 2 that didn't grow below that, and the 7 that didn't decompose (1 with graphite).", "Against the tabulated enthalpies of 26 whole reactions of 12 precursors (halides, carbonyls and RuO₄), for each molecule of precursor, the mean absolute error was 1.57 eV (47% of the mean size) in rev-vdW-DF2, 1.59 (47%) in r²SCAN+rVV10, 1.94 (57%) in optB88-vdW and 1.76 (52%) in RPBE. Every one was too far uphill in every method, so the methods' spread doesn't show this error. VASP repeated three of them in all but RPBE, and was a further 0.05 to 0.36 eV uphill (2% to 13% of the error). In rev-vdW-DF2, 93 differences between them of over 0.3 eV (5.1 on average) were 15% off, and 95% had the right sign. So rev-vdW-DF2 missed our pass mark (0.5 eV and 15%). For 3 that burn two precursors' ligands, the mean absolute error was 5.53 eV (8.9% of the mean size) in rev-vdW-DF2, 4.46 (7.1%) in r²SCAN+rVV10, 5.67 (9.1%) in optB88-vdW and 4.88 (7.8%) in RPBE. So rev-vdW-DF2 missed our pass mark (the same).", "Against 15 barriers of small molecules on Ru, Rh, Ir and NiAl, derived from measurements (three are those of functionals that match molecular beams, one of them RPBE), the mean absolute error was 0.41 eV (46% of the mean size) in rev-vdW-DF2, 0.50 (55%) in r²SCAN+rVV10, 0.35 (39%) in optB88-vdW and 0.16 (18%) in RPBE. On average rev-vdW-DF2 put the 7 from the gas 0.56 eV (77%) too low, the 5 splittings on the surface 0.29 eV (31%) too low and the 3 recombinations 0.28 eV (22%) too high. In rev-vdW-DF2, 29 differences between them of over 0.2 eV (0.87 on average) were 58% off, and 86% had the right sign. So rev-vdW-DF2 missed our pass mark (0.2 eV and 25%, with differences under 50% off and 85% right in sign). RPBE met it. Trends between faces are barely tested. No measured case had a halogen, a precursor or a large ligand, or was on Mo or a silicide.", "Against 9 binding energies of H, O and small molecules on Ru, Rh and Ir, derived from measurements, the mean absolute error was 0.33 eV (29% of the mean size) in rev-vdW-DF2, 0.49 (43%) in r²SCAN+rVV10, 0.33 (29%) in optB88-vdW and 0.29 (25%) in RPBE. In rev-vdW-DF2, all of them were too strong. RPBE's error is mostly that of NH₃ and two alkanes, which it binds too weakly or not at all. In rev-vdW-DF2, 7 differences between them of over 0.2 eV (0.61 on average) were 25% off, and 100% had the right sign. So rev-vdW-DF2 missed our pass mark (0.2 eV and 25%, with differences under 50% off and 85% right in sign). Trends between faces are barely tested. No measured case had a halogen, a precursor or a large ligand, or was on Mo or a compound."], "this_network": {"fragments": 44, "steps": {"with a saddle": 69, "with no saddle on their lowest proposed path": 4, "with an estimated top": 1, "left out for want of a value": 1}, "layers": 10, "left_out": ["CH3OH* → CH3* + OH*"]}, "how_steps_are_given": "Each functional's list is the reaction energy and the barrier (electronic, in eV), and log10 of the rate constant per second at 200, 300 and 400 °C. All are for the bare face, and count from reactants that lie apart, so crowding changes them. A rate is the constant times each reactant's coverage, and a landing's is for one site at its dose's pressure. The bonds and the prefactor are rev-vdW-DF2's, and the prefactor goes with the electronic barrier at 300 °C. The lists of fastest steps rank only scissions, chosen transfers and desorption, and not additions or most other reverse steps, which may be faster.", "cycle": {"simulation": "rev-vdW-DF2's at 125 °C", "outcome": "unlimited growth, with solid C favoured", "its last cycle's balance for each Pt atom, to two figures, without traces but with side reactions, which an endless supply of gas can make huge": "Pt(CH3)2(CO)2(g) → Pt(s) + 0.74 C2H2(g) + 2 CO(g) + 1.2 H2(g) + 0.51 CH4(g)", "doubt": "For its gases to leave at 125 °C, the model's crowding has to weaken their binding: C2H2's by at least 1.2 eV. On a real face they may stay, or react in another way.", "route": "One closed route along that cycle's net flows, for one unit of Pt. Others run beside it, so its net reaction needn't be the balance. On balance this route takes up no H2O.", "net": {"reaction": "Pt(CH3)2(CO)2(g) → Pt(s) + 1/3 C2H2(g) + 2 CO(g) + 4/3 CH4(g)", "electronic energy, and free energy at 200, 300 and 400 °C with each gas at 1 bar, in eV": {"rev-vdW-DF2": [0.72, -1.02, -1.35, -1.67], "r²SCAN+rVV10": [0.78, -0.97, -1.3, -1.62], "optB88-vdW": [0.67, -1.07, -1.4, -1.72], "RPBE": [0.82, -0.93, -1.26, -1.58]}, "agreement": "The functionals agree on the sign at 300 °C, where they differ by up to 0.14 eV, or 11% of its mean size.", "by_other_methods": {"about": "Enthalpy at 298 K, partly from measurement. The gases and the solid's free atoms are in each method, in Gaussians, with rev-vdW-DF2's vibrations. The atoms condense by their elements' measured enthalpies of sublimation (CRC Handbook, 2000), and a compound forms from its elements in rev-vdW-DF2. It has no spin–orbit coupling, whose lowering of a heavy atom would put deposition further downhill. No rate or simulation uses it. Against the tabulated enthalpies of 12 reductions of gaseous halides and oxides by H₂, the mean absolute error was 0.46 eV (20% of the mean size) in ωB97M-V, 0.55 (23%) in ωB97M(2) and 0.35 (15%) in CCSD(T). So ωB97M-V missed our pass mark (0.5 eV and 15%). On the 26 reactions by which the slabs' methods were checked, the mean absolute error was 0.72 eV (21% of the mean size) in ωB97M-V, 0.85 (25%) in ωB97M(2) and 0.32 (9.4%) in CCSD(T). On the 3 that burn ligands, the mean absolute error was 1.68 eV (2.7% of the mean size) in ωB97M-V, 1.68 (2.7%) in ωB97M(2) and 0.32 (2.1%) in CCSD(T) (on the 1 that gave a value). No scored case had Rh or Ir.", "enthalpy_at_25_°C_eV": {"CCSD(T)": -0.12, "ωB97M-V": -0.46, "ωB97M(2)": 0.04}}}, "doses": [{"dose": "Pt(CH3)2(CO)2", "sum": "Pt(CH3)2(CO)2(g) → Pt(s) + 1/3 C2H2(g) + 2 CO(g) + 4/3 CH4(g)", "steps": [{"step": "Pt(CH3)2(CO)2(g) → Pt(CH3)2(CO)2*", "rev-vdW-DF2": [-2.74, 0.0, 3.7, 3.6, 3.6], "r²SCAN+rVV10": [-3.23, 0.0, 3.7, 3.6, 3.6], "optB88-vdW": [-2.74, 0.0, 3.7, 3.6, 3.6], "RPBE": [-1.11, 0.0, 3.7, 3.6, 3.6]}, {"step": "Pt(CH3)2(CO)2* → Pt(CH3)2(CO)* + CO*", "rev-vdW-DF2": [-0.3, 0.1, 12.1, 12.3, 12.5], "r²SCAN+rVV10": [-0.38, 0.07, 12.5, 12.7, 12.7], "optB88-vdW": [-0.23, 0.11, 12.0, 12.2, 12.4], "RPBE": [-0.32, 0.09, 12.3, 12.5, 12.6], "bonds_at_the_saddle": "Pt–C 2.56 Å", "log10_prefactor": 13.2}, {"step": "Pt(CH3)2(CO)* → Pt(CH3)2* + CO*", "rev-vdW-DF2": [-0.24, 0.25, 9.9, 10.4, 10.7], "r²SCAN+rVV10": [-0.27, 0.19, 10.6, 11.0, 11.2], "optB88-vdW": [-0.21, 0.23, 10.1, 10.5, 10.9], "RPBE": [-0.26, 0.27, 9.7, 10.2, 10.6], "bonds_at_the_saddle": "Pt–C 2.80 Å", "log10_prefactor": 12.6}, {"step": "Pt(CH3)2* → Pt(CH3)* + CH3*", "note": "Its lowest proposed path had no saddle. Any further barrier is the height of a pose on that path over the lowest one.", "rev-vdW-DF2": [-0.04, 0.41, 8.5, 9.1, 9.6], "r²SCAN+rVV10": [-0.14, 0.34, 9.2, 9.8, 10.2], "optB88-vdW": [-0.01, 0.45, 8.0, 8.8, 9.3], "RPBE": [0.06, 0.61, 6.4, 7.4, 8.2], "log10_prefactor": 12.8}, {"step": "CO* → CO(g)", "times": "2", "rev-vdW-DF2": [1.92, 1.92, -3.7, -0.2, 2.2], "r²SCAN+rVV10": [2.15, 2.15, -6.1, -2.2, 0.5], "optB88-vdW": [1.82, 1.82, -2.6, 0.7, 2.9], "RPBE": [1.41, 1.41, 1.8, 4.3, 6.0], "log10_prefactor": 16.7}, {"step": "CH3* → CH2* + H*", "times": "2/3", "rev-vdW-DF2": [0.09, 0.7, 5.6, 6.7, 7.5], "r²SCAN+rVV10": [-0.02, 0.63, 6.4, 7.3, 8.0], "optB88-vdW": [0.22, 0.83, 4.2, 5.6, 6.5], "RPBE": [0.28, 0.88, 3.7, 5.2, 6.2], "bonds_at_the_saddle": "C–H 1.54 Å", "log10_prefactor": 12.9}, {"step": "CH2* → CH* + H*", "times": "2/3", "rev-vdW-DF2": [-0.62, 0.18, 12.1, 12.3, 12.4], "r²SCAN+rVV10": [-0.77, 0.08, 13.0, 13.1, 13.1], "optB88-vdW": [-0.5, 0.28, 11.0, 11.3, 11.6], "RPBE": [-0.52, 0.27, 11.2, 11.5, 11.7], "bonds_at_the_saddle": "C–H 1.35 Å", "log10_prefactor": 13.9}, {"step": "Pt(CH3)* + H* → Pt* + CH4*", "note": "Its top is the highest of several saddles.", "rev-vdW-DF2": [0.35, 0.47, 7.8, 8.8, 9.5], "r²SCAN+rVV10": [0.49, 0.62, 6.2, 7.5, 8.4], "optB88-vdW": [0.21, 0.42, 8.3, 9.2, 9.9], "RPBE": [0.16, 0.35, 9.1, 9.8, 10.4], "bonds_at_the_saddle": "Pt–C 2.13 Å, C–H 1.56 Å", "log10_prefactor": 12.9}, {"step": "CH3* + H* → CH4*", "times": "1/3", "rev-vdW-DF2": [0.12, 0.78, 4.8, 6.3, 7.3], "r²SCAN+rVV10": [0.29, 0.86, 3.9, 5.6, 6.8], "optB88-vdW": [0.03, 0.81, 4.5, 6.1, 7.2], "RPBE": [-0.21, 0.77, 4.9, 6.4, 7.5], "bonds_at_the_saddle": "C–H 1.48 Å", "log10_prefactor": 13.2}, {"step": "CH4* → CH4(g)", "times": "4/3", "rev-vdW-DF2": [0.15, 0.15, 11.4, 11.5, 11.6], "r²SCAN+rVV10": [0.21, 0.21, 10.8, 11.0, 11.1], "optB88-vdW": [0.19, 0.19, 11.0, 11.1, 11.2], "RPBE": [-0.11, 0.0, 13.0, 13.1, 13.1], "log10_prefactor": 12.9}, {"step": "2 CH* → C2H2*", "times": "1/3", "note": "Its lowest proposed path had no saddle. Any further barrier is the height of a pose on that path over the lowest one.", "rev-vdW-DF2": [0.65, 1.58, -3.9, -0.9, 1.2], "r²SCAN+rVV10": [0.79, 1.68, -5.0, -1.8, 0.4], "optB88-vdW": [0.61, 1.58, -3.9, -0.9, 1.2], "RPBE": [0.66, 1.61, -4.2, -1.2, 0.9], "log10_prefactor": 13.0}, {"step": "C2H2* → C2H2(g)", "times": "1/3", "rev-vdW-DF2": [2.7, 2.7, -10.9, -6.0, -2.6], "r²SCAN+rVV10": [3.07, 3.07, -14.9, -9.3, -5.4], "optB88-vdW": [2.54, 2.54, -9.2, -4.6, -1.4], "RPBE": [1.91, 1.91, -2.5, 0.9, 3.3], "log10_prefactor": 17.7}, {"step": "Pt* → Pt(s)", "reaction_energy_eV": {"rev-vdW-DF2": -1.16, "r²SCAN+rVV10": -1.13, "optB88-vdW": -1.11, "RPBE": -1.03}}]}]}, "competing_reactions": {"fastest_steps_of_each_reactant_and_ligand": {"Pt(CH3)2(CO)2*": [{"step": "Pt(CH3)2(CO)2* → Pt(CH3)2(CO)* + CO*", "values": "as above"}, {"step": "Pt(CH3)2(CO)2* → Pt(CH3)(CO)2* + CH3*", "rev-vdW-DF2": [-0.27, 0.73, 5.4, 6.6, 7.5], "r²SCAN+rVV10": [-0.44, 0.62, 6.5, 7.6, 8.3], "optB88-vdW": [-0.19, 0.81, 4.5, 5.9, 6.9], "RPBE": [-0.17, 0.99, 2.6, 4.4, 5.6], "bonds_at_the_saddle": "Pt–C 2.30 Å", "log10_prefactor": 13.1}, {"step": "Pt(CH3)2(CO)2* + H* → Pt(CH3)(CO)2* + CH4*", "rev-vdW-DF2": [-0.14, 0.83, 4.7, 6.3, 7.4], "r²SCAN+rVV10": [-0.14, 0.89, 4.0, 5.7, 6.9], "optB88-vdW": [-0.16, 0.85, 4.4, 6.0, 7.2], "RPBE": [-0.38, 0.86, 4.4, 6.0, 7.1], "bonds_at_the_saddle": "Pt–C 2.30 Å, C–H 1.54 Å", "log10_prefactor": 13.6}, {"step": "Pt(CH3)2(CO)2* → Pt(CH3)2(CO)2(g)", "rev-vdW-DF2": [2.74, 2.74, -10.2, -5.3, -1.9], "r²SCAN+rVV10": [3.23, 3.23, -15.4, -9.6, -5.5], "optB88-vdW": [2.74, 2.74, -10.3, -5.3, -1.9], "RPBE": [1.11, 1.11, 7.2, 9.0, 10.3], "log10_prefactor": 18.8}], "H2O*": [{"step": "H2O* → H2O(g)", "rev-vdW-DF2": [0.4, 0.4, 11.0, 11.5, 11.9], "r²SCAN+rVV10": [0.54, 0.54, 9.5, 10.3, 10.8], "optB88-vdW": [0.41, 0.41, 10.9, 11.5, 11.8], "RPBE": [-0.01, 0.0, 13.0, 13.1, 13.1], "log10_prefactor": 15.1}, {"step": "H2O* + O* → 2 OH*", "rev-vdW-DF2": [0.62, 0.62, 5.1, 6.2, 7.1], "r²SCAN+rVV10": [0.6, 0.6, 5.3, 6.4, 7.2], "optB88-vdW": [0.62, 0.62, 5.0, 6.2, 7.1], "RPBE": [0.71, 0.71, 4.1, 5.4, 6.4], "bonds_at_the_saddle": "O–H 1.18 Å, H–O 1.24 Å", "log10_prefactor": 11.7}, {"step": "H2O* → OH* + H*", "rev-vdW-DF2": [0.59, 0.89, 3.5, 4.9, 5.8], "r²SCAN+rVV10": [0.45, 0.9, 3.4, 4.8, 5.8], "optB88-vdW": [0.66, 0.91, 3.3, 4.7, 5.7], "RPBE": [0.82, 1.0, 2.4, 3.9, 5.0], "bonds_at_the_saddle": "O–H 1.67 Å", "log10_prefactor": 12.7}], "CH3*": [{"step": "CH3* → CH2* + H*", "values": "as above"}, {"step": "CH3* → CH3(g)", "rev-vdW-DF2": [2.28, 2.28, -7.2, -3.2, -0.5], "r²SCAN+rVV10": [2.24, 2.24, -6.8, -2.9, -0.2], "optB88-vdW": [2.25, 2.25, -6.9, -3.0, -0.3], "RPBE": [1.75, 1.75, -1.6, 1.4, 3.5], "log10_prefactor": 16.8}], "CO*": [{"step": "CO* → CO(g)", "values": "as above"}, {"step": "CO* → C* + O*", "rev-vdW-DF2": [1.74, 3.55, -25.0, -18.5, -13.9], "r²SCAN+rVV10": [1.47, 3.54, -24.9, -18.4, -13.8], "optB88-vdW": [1.81, 3.63, -25.8, -19.2, -14.5], "RPBE": [2.13, 3.86, -28.3, -21.2, -16.2], "bonds_at_the_saddle": "C–O 1.90 Å", "log10_prefactor": 12.7}]}, "the_precursor_alone": {"about": "One dose and purge of the precursor on the clean face at 400 °C, in rev-vdW-DF2's simulation.", "gases_given_off_less_taken_up_per_nm2": {"CO(g)": 50000, "H2(g)": 35000, "C2H2(g)": 20000, "CH4(g)": 10000, "CH3(g)": 37, "C2H4(g)": 13}, "left_on_each_nm2": {"C*": 3.7, "C2*": 0.81, "CHC*": 0.075}, "one_of_its_routes": "Pt(CH3)2(CO)2(g) → Pt(s) + 1/2 C2H2(g) + 2 CO(g) + 1/2 H2(g) + CH4(g)", "steps": [{"step": "Pt(CH3)2(CO)2(g) → Pt(CH3)2(CO)2*", "values": "as above"}, {"step": "Pt(CH3)2(CO)2* → Pt(CH3)2(CO)* + CO*", "values": "as above"}, {"step": "Pt(CH3)2(CO)* → Pt(CH3)2* + CO*", "values": "as above"}, {"step": "Pt(CH3)2* → Pt(CH3)* + CH3*", "values": "as above"}, {"step": "CO* → CO(g)", "times": "2", "values": "as above"}, {"step": "CH3* → CH2* + H*", "values": "as above"}, {"step": "CH2* → CH* + H*", "values": "as above"}, {"step": "Pt(CH3)* + H* → Pt* + CH4*", "values": "as above"}, {"step": "CH4* → CH4(g)", "values": "as above"}, {"step": "2 CH* → C2H2*", "times": "1/2", "values": "as above"}, {"step": "C2H2* → C2H2(g)", "times": "1/2", "values": "as above"}, {"step": "2 H* → H2*, with no saddle by assumption", "times": "1/2", "note": "Many starts of H2* fell apart as they relaxed on the learned potential PET-MAD, so the simulation lets it split and rejoin with no saddle, beside any path that has one. DFT didn't test that.", "reaction_energy_eV": {"rev-vdW-DF2": 0.86, "r²SCAN+rVV10": 1.13, "optB88-vdW": 0.69, "RPBE": 0.65}}, {"step": "H2* → H2(g)", "times": "1/2", "rev-vdW-DF2": [0.06, 0.06, 11.6, 11.6, 11.5], "r²SCAN+rVV10": [0.08, 0.08, 11.4, 11.4, 11.3], "optB88-vdW": [0.07, 0.07, 11.5, 11.5, 11.4], "RPBE": [-0.04, 0.0, 12.7, 12.4, 12.3], "log10_prefactor": 12.1}, {"step": "Pt* → Pt(s)", "values": "as above"}]}, "by_thermodynamics": {"about": "Each reactant's most favourable overall reaction by itself or with the film, whatever its rate, among the calculated solids and this network's gases, by rev-vdW-DF2's free energy at 300 °C.", "Pt(CH3)2(CO)2": {"reaction": "Pt(CH3)2(CO)2(g) → Pt(s) + 3/2 C(s) + CO2(g) + 3/2 CH4(g)", "electronic energy, and free energy at 200, 300 and 400 °C with each gas at 1 bar, in eV": {"rev-vdW-DF2": [-2.82, -3.36, -3.47, -3.57], "r²SCAN+rVV10": [-2.94, -3.48, -3.59, -3.69], "optB88-vdW": [-2.75, -3.29, -3.4, -3.5], "RPBE": [-2.19, -2.73, -2.84, -2.94]}, "agreement": "The functionals agree on the sign at 300 °C, where they differ by up to 0.75 eV, or 23% of its mean size."}, "H2O": "none"}, "decomposition_in_the_gas": {"method": "Single points in Gaussian bases in our DFT code, on PBE0-D3(BJ) structures, for the single steps that a search with the learned potential OrbMol-v2 found likeliest. Saddles have transition-state theory's rates, and bonds that break without one a ceiling, from rejoining at every collision. The rates are for 10 Pa of the vapour in 100 Pa of N2, and are forward ones alone, so less is lost where the products rejoin. Surfaces, chains and routes of several steps aren't counted, and can be far faster. Against 5 measured rates of silanes' and aluminium alkyls' eliminations at high pressure, the rates were off by a mean factor of 18.1 in ωB97M-V, 19.8 in PBE0-D3(BJ) and 86.0 in r²SCAN-D4. As free-energy barriers, in ωB97M-V, 8 differences between them of over 0.2 eV (0.68 on average) were 29% off, and 100% had the right sign. So ωB97M-V missed our pass mark (tenfold, with differences under 50% off and 85% right in sign). No transition metal's rate was checked, nor the slowing at low pressure. These rates aren't in the simulation.", "Pt(CH3)2(CO)2": {"fastest_at_400_°C": "Pt(CH3)2(CO)2 → Pt(CH3)2(CO) + CO", "log10 of a ceiling on the calculated channels' forward rate per second at 200, 300 and 400 °C": {"ωB97M-V": [2.3, 4.1, 5.1], "PBE0-D3(BJ)": [1.0, 3.3, 4.6], "r²SCAN-D4": [0.5, 3.0, 4.4], "ωB97M(2)": [1.6, 3.6, 4.8], "CCSD(T)": [2.5, 4.2, 5.2]}}, "H2O": {"fastest_at_400_°C": "H2O → OH + H", "log10 of a ceiling on the calculated channels' forward rate per second at 200, 300 and 400 °C": {"ωB97M-V": [-45.4, -36.0, -29.4], "PBE0-D3(BJ)": [-44.1, -35.0, -28.5], "r²SCAN-D4": [-44.1, -34.9, -28.5], "ωB97M(2)": [-45.7, -36.3, -29.6], "CCSD(T)": [-45.7, -36.3, -29.6]}}}}, "simulated_growth": {"about": "Simulated every 25 °C. Growth is the metal's atoms a nm² in the last cycle, and counts from 0.15. It's unlimited, as in chemical vapour deposition, if it's over 30 or if a dose of the precursor by itself still deposits over a quarter as much after 200 to 1,900 s of it, on the shared steps, which lack any traps or routes that this cycle's add. That deposit may then still be changing, by tenfold or more. What one reactant deposits otherwise is named at about that share, and etching is a net loss of the metal. Such rates assume an endless supply of gas. Self-limited growth needn't be saturated, since the cycle may clear the residues that stop a reactant by itself. A window is where growth is self-limited, the metal's share of the deposit is within 9 at.% of the film's, the precursor doesn't go on depositing with its residues, and no foreign solid is named. One is named only if it's favoured at the end of every dose (in unlimited growth, of the precursor's), among the elements and the incomplete set of compounds, nearly all binary, that were calculated. The face also has to hold over one atom a nm² of each of its foreign elements, even if only in whole ligands, so a solid may be favoured within a window too. Of several, the one that gains most for each of its atoms is named, though another may be more stable. Wherever growth passed those tests as self-limited, up to five cycles were also run with the precursor's dose 100 times as long, and likewise with that of any co-reactant with Al or Zn. The precursor's part of a deposit is its metal, and that co-reactant's is all the rest. Unless that part was then under 4.5 atoms a nm², or under 7.5 times the usual growth, whole runs followed with the dose 10 and 100 times as long, and one that swings gives its mean. A rise from one length to the next is steep if each usual dose's length adds over 0.15 atoms a nm², and over a quarter of the usual growth. Growth doesn't count as self-limited where that part passes 45 atoms a nm² (80 for the precursor on a metal, with a co-reactant of Si or B, or with one of Al or Zn where the precursor alone deposits under 0.15) with or after a steep rise, even if it then levels off. Where the hundredfold dose gave under 45, but over 13.5 and over 22.5 times the usual growth, a dose 1,000 times as long was run too, which counts only if its own rise is steep. All those runs start from the clean face, which a longer dose can poison sooner, so a rise can be missed. The amounts are given up to 400 °C, and not for the further runs. All four functionals put every checked deposition from a halide, a carbonyl or RuO4 too far uphill, by about half of its enthalpy's mean size, so a lack of growth, or etching, may be false even where they agree.", "doubt": "The precursor's carbon has no sink in the model's main runs, so any that stays shuts the face, and limits the growth by assumption. A lack of deposition by the precursor alone, or a window's upper end, is therefore no sign that it's stable. In the other limit, if its carbon can also become graphite with no barrier, which may be too easy, the precursor alone first goes on depositing at 125 °C in rev-vdW-DF2. Only bare C atoms and chains become graphite, so any other fragments can jam the face, and delay that by over 100 K.", "rev-vdW-DF2": {"outcomes": {"50 to 100 °C": "no growth of Pt, with solid C favoured", "125 to 650 °C": "unlimited growth, with solid C favoured"}, "°C": [100, 150, 200, 250, 300, 350, 400], "Pt in a cycle": [0.07, 1.2, 36, 390, 2500], "Pt from the precursor alone, with no sink for its carbon": [0.071, 1.4, 34, 380, 2500], "Pt from the precursor alone, if its residues can form solids, and its carbon graphite, with no barrier": [0.071, 1.4, 38, 430, 3200, 17000, 66000], "earlier_cycles_that_did_grow_where_the_last_doesn't,_if_ten_or_more": {"50 °C": 19}, "C left in broken ligands by its first dose": [10, 11, 11, 11, 9.7], "at_100_°C_where_the_cycles_give_no_growth": {"left_on_each_nm2": {"CH2C*": 5.2, "CH3C*": 0.27, "CH*": 0.11}, "most_limiting_step": "C2H2* → C2H2(g), in the dose and purge of Pt(CH3)2(CO)2. Its barrier on the bare face is 2.70 eV. Made ten times faster both ways, it raises the growth a few cycles later from 0.07 to 0.14, the most of 18 tried that pile up no residue. Over the last 20 of 200 more cycles the mean growth is 0.14 with that haste, and 0.07 without."}}, "r²SCAN+rVV10": {"outcomes": {"50 to 100 °C": "no growth of Pt, with solid C favoured", "125 to 650 °C": "unlimited growth, with solid C favoured"}, "°C": [100, 150, 200, 250, 300, 350, 400], "Pt in a cycle": [0.15, 1.5, 13, 130, 870, 2000], "Pt from the precursor alone, with no sink for its carbon": [0.077, 1.4, 6.0, 92, 670, 1900], "Pt from the precursor alone, if its residues can form solids, and its carbon graphite, with no barrier": [0.078, 1.5, 17, 190, 1600, 10000, 52000], "still_changing_in_the_last_cycle": "50 to 75 °C", "earlier_cycles_that_did_grow_where_the_last_doesn't,_if_ten_or_more": {"50 °C": 31, "75 °C": 23, "100 °C": 32}, "C left in broken ligands by its first dose": [7.0, 12, 11, 11, 12, 10, 9.3], "at_100_°C_where_the_cycles_give_no_growth": {"left_on_each_nm2": {"CH3C*": 4.6, "CH2C*": 1.9, "H*": 1.5, "CH*": 0.44}, "most_limiting_step": "Pt(CH3)2(CO)2* → Pt(CH2)(CH3)(CO)2* + H*, in the dose and purge of Pt(CH3)2(CO)2. Its barrier on the bare face is 0.72 eV. Made ten times faster both ways, it raises the growth a few cycles later from 0.15 to 0.37, the most of 17 tried that pile up no residue. Over the last 20 of 200 more cycles the mean growth is 0.33 with that haste, and 0.15 without."}}, "optB88-vdW": {"outcomes": {"50 to 100 °C": "no growth of Pt, with solid C favoured", "125 to 650 °C": "unlimited growth, with solid C favoured"}, "°C": [100, 150, 200, 250, 300, 350, 400], "Pt in a cycle": [0.083, 1.3, 86, 950, 5800, 22000], "Pt from the precursor alone, with no sink for its carbon": [0.12, 3.1, 85, 940, 5900, 22000], "Pt from the precursor alone, if its residues can form solids, and its carbon graphite, with no barrier": [0.12, 3.2, 92, 1000, 6800, 32000, 90000], "still_changing_in_the_last_cycle": "50 to 75 °C", "earlier_cycles_that_did_grow_where_the_last_doesn't,_if_ten_or_more": {"50 °C": 14, "75 °C": 74, "100 °C": 35}, "C left in broken ligands by its first dose": [11, 11, 11, 11, 9.9, 6.0], "at_100_°C_where_the_cycles_give_no_growth": {"left_on_each_nm2": {"CH2C*": 5.4}, "most_limiting_step": "None was confirmed. Making 2 CH* → C2H2* ten times faster both ways raises the growth a few cycles later from 0.083 to 0.15, the most of 15 tried that pile up no residue, but that gain fades. Over the last 20 of 200 more cycles the mean growth is 0.092 with that haste, and 0.081 without. No other step was followed so long."}}, "RPBE": {"outcomes": {"50 to 75 °C": "no growth of Pt, with solid C favoured", "100 to 650 °C": "unlimited growth, with solid C favoured"}, "°C": [100, 150, 200, 250, 300, 350, 400], "Pt in a cycle": [0.19, 0.95, 4.8, 67, 100, 380, 1100], "Pt from the precursor alone, with no sink for its carbon": [0.14, 0.5, 1.5, 34, 100, 380, 1100], "Pt from the precursor alone, if its residues can form solids, and its carbon graphite, with no barrier": [0.14, 1.8, 22, 180, 840, 4500, 22000], "still_changing_in_the_last_cycle": "150 to 175 °C", "C left in broken ligands by its first dose": [4.7, 4.4, 3.9, 6.0, 3.0, 3.1, 3.2], "at_75_°C_where_the_cycles_give_no_growth": {"left_on_each_nm2": {"CH*": 4.7}, "most_limiting_step": "2 CH* → C2H2*, in the dose and purge of Pt(CH3)2(CO)2. Its barrier on the bare face is 1.61 eV. Made ten times faster both ways, it raises the growth a few cycles later from 0.051 to 0.16, the most of 13 tried that pile up no residue. Over the last 20 of 200 more cycles the mean growth is 0.17 with that haste, and 0.051 without."}}, "rev-vdW-DF2, if every adsorbate crowds every other": {"50 °C": "no growth of Pt, with solid C favoured", "75 °C": "unlimited growth, with solid C favoured", "100 to 150 °C": "self-limited growth, with solid C favoured", "175 °C": "growth, with solid C favoured; the deposit rises steeply with a longer dose of Pt(CH3)2(CO)2, to several layers", "200 to 650 °C": "unlimited growth, with solid C favoured"}}, "one_simulated_cycle": {"about": "Cycle 100 of rev-vdW-DF2's simulation at 125 °C, on each nm². Only the largest amounts are given.", "doses": [{"dose": "Pt(CH3)2(CO)2", "gases_given_off_less_taken_up": {"CO(g)": 0.39, "Pt(CH3)2(CO)2(g)": -0.2, "H2(g)": 0.18, "C2H2(g)": 0.13, "CH4(g)": 0.1}, "left_after_its_purge": {"CH2C*": 5.2, "CH3C*": 0.16, "CH*": 0.098}}, {"dose": "H2O", "gases_given_off_less_taken_up": {"H2(g)": 0.067, "C2H2(g)": 0.018}, "left_after_its_purge": {"CH2C*": 5.4}}]}, "simulated_window_up_to_400_°C": {"rev-vdW-DF2": "none", "r²SCAN+rVV10": "none", "optB88-vdW": "none", "RPBE": "none", "agreement": "No functional has one.", "rev-vdW-DF2, if every adsorbate crowds every other": "none", "rev-vdW-DF2, if the steps whose tops weren't found have no barrier": "none"}}